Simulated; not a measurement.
{"formula": "CuInS2", "space_group": "I-42d", "property": "the optical frequencies, with the atoms that move in each", "method": {"name": "lattice dynamics at Γ, starting from the crystal as relaxed in r²SCAN", "program": "our DFT code", "run_in": "r²SCAN", "as_run": ["Our DFT code calculated the vibrations at Γ by perturbation theory in r²SCAN, for the relaxed crystal."], "in_general": "The harmonic frequencies at the zone centre of the primitive cell are calculated in the ground state's own method and magnetic order, for a metal or an insulator. They leave out the longitudinal shift, anharmonicity and the rest of the zone, so they can't show that a crystal is stable. Against 15 or more crystals' measurements, r²SCAN's and HSE06's highest frequency was typically 2 or 3% off, more if soft. Our DFT code gives the force constants, or VASP the forces on displaced atoms, from which our own scripts take them. The scripts impose the crystal's symmetry and the acoustic sum rule, and find the modes."}, "notes": ["Our DFT code calculated the vibrations at Γ by perturbation theory in r²SCAN, for the relaxed crystal."], "structure": {"cell": {"a": 5.521, "c": 11.132}, "sites": [["Cu", "4a", 0, 0, 0], ["In", "4b", 0, 0, 0.5], ["S", "8d", 0.2217, 0.25, 0.125]], "relaxed_in": "r²SCAN", "starting_structure": "a measured one from the Crystallography Open Database"}, "values": {"lowest_optical_vibration_at_Γ_in_cm⁻¹": 72, "highest_vibration_at_Γ_without_the_longitudinal_shift_in_cm⁻¹": 320}, "notes_on_the_results": {"notes": ["Optical vibrations at Γ in cm⁻¹, each with the element that has the largest share of its kinetic energy: 72 (×2, 61% Cu), 80 (53% Cu), 87 (×2, 58% In), 93 (50% Cu), 137 (×2, 67% Cu), 153 (49% Cu), 230 (74% S), 240 (×2, 78% S), 279 (100% S), 287 (100% S), 292 (×2, 81% S), 311 (×2, 86% S), 317 (100% S), 318 (89% S), 320 (88% S). In a polar crystal these are the transverse frequencies.", "Each element's frequency in cm⁻¹, if one of its atoms moved in every primitive cell, all in step, with the other atoms held, as a root mean square over sites and directions: Cu 121, In 147 and S 271. The root mean square of all the frequencies at Γ, with the three acoustic ones as zero, is 214 cm⁻¹."]}, "run_times": {"this_calculation": ["Our DFT code, r²SCAN DFPT Γ-point phonons with their ground state (8 atoms, 245 k-points): 2.3 min on 16 vCPUs (AMD EPYC)."]}}